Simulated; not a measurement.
{"formula": "Rb5Tl3O", "space_group": "Cmcm", "property": "refractive index and optical absorption", "method": {"name": "r²SCAN by independent particles, moved to HSE06's gap, without excitons, local fields, phonons or spin–orbit coupling", "program": "dft", "known_error": "In our tests on 54 crystals with direct gaps over 1.2 eV, it missed the refractive index measured below the gap by 3% on average, while Abbe numbers were about a quarter too high, and absorption near the edge was often only half the measured."}, "notes": ["If p, d or f levels of Tl form a band edge, spin–orbit coupling mixes them, which can brighten a weak or forbidden transition, though not one that parity forbids, and can shrink the spread between polarisations.", "Coordinates of k are in the reciprocal axes of the conventional cell."], "caution": "Some of these results are doubtful; see the notes after them.", "structure": {"cell": {"a": 8.717, "b": 34.181, "c": 9.144}, "sites": [["Rb", "8f", 0, 0.0514, 0.0351], ["Rb", "8f", 0, 0.1797, 0.0371], ["Rb", "8g", 0.1994, 0.4932, 0.25], ["Rb", "8g", 0.223, 0.7658, 0.25], ["Rb", "8g", 0.2401, 0.3717, 0.25], ["Tl", "8f", 0, 0.3177, 0.564], ["Tl", "8f", 0, 0.4215, 0.5468], ["Tl", "8g", 0.204, 0.626, 0.25], ["O", "4c", 0, 0.8241, 0.25], ["O", "4c", 0, 0.9902, 0.25]], "relaxed_in": "r²SCAN", "starting_structure": "a measured one from the Crystallography Open Database"}, "values": {"refractive_index_at_long_wavelengths": 3.7, "electronic_permittivity": 13.7, "refractive_index_at_589_nm": 2.25, "refractive_index_at_589_nm_by_polarisation": {"along a": 3.17, "along b": 1.67, "along c": 2.22}, "birefringence_at_long_wavelengths": 0.973, "birefringence_at_589_nm": 1.499, "abbe_number": null, "onset_of_direct_absorption_at_1_per_μm_eV": 0.8, "onset_above_band_gap_eV": 0.46, "onset_of_direct_absorption_at_10_per_μm_eV": 1.01, "direct_absorption_at_589_nm_per_μm": 59, "efficiency_of_an_ideal_solar_cell_0.5_μm_thick_by_direct_absorption_percent": 5.7}, "ground_state": {"method": "r²SCAN", "program": "dft", "energy_above_hull_meV_per_atom": 0, "magnetic_order": "none"}, "notes_on_the_results": {"notes": ["Every transition is moved up by 0.08 eV, which makes the least direct gap 0.44 eV, as in HSE06. The band gap in HSE06 is 0.34 eV, and without phonons nothing is absorbed between the two.", "The transition across r²SCAN's least direct gap, at a point near k = (0.4, 1, 0), is forbidden or nearly so: its Kane energy 2|p|²/m is under 0.01 eV. The first transition at that point whose mean Kane energy is 1 eV or more lies 0.96 eV higher.", "Direct absorption that is under 1 per μm, but can still matter in a thick piece, begins at the least direct gap of 0.44 eV.", "Some polarisation reaches 1 per μm at 0.71 eV, and at 0.93 eV all of them do, a spread of 0.22 eV. By axis, it is first reached at 0.93 eV along a, 0.71 eV along b and 0.81 eV along c.", "Up to 7 eV, the mean ε₂, smoothed by 0.1 eV, has a peak of 19 at 1.4 eV.", "Light of 589 nm lies above the direct gap, so the index there is the real part of a complex one, which we haven't tested and which can change fast with the wavelength. The mean index doesn't rise from 656 nm to 486, where it is 2.88 and 2.00, so it has no Abbe number.", "Sunlight (AM1.5G) offers 68.0 mA/cm² above the band gap of 0.34 eV, of which a film 500 nm thick on a mirror, with no reflection at its front, absorbs 57.4 by direct transitions. With only the radiative loss of a perfect absorber with that gap, a film's efficiency would be 5.7%.", "Spin–orbit coupling, which is left out, widens the least direct gap by 0.10 eV, and may move the onsets by as much.", "The onsets share the error of HSE06's gap. In our tests on 27 semiconductors to which it gave under 1 eV, HSE06 missed the measured gap by 0.2 eV on average.", "The remaining notes are on the crystal's structure and ground state.", "The ground state's band edges weren't searched for again with spin–orbit coupling, so its gap with that may be too wide.", "In r²SCAN, a gap as narrow as this crystal's is often half the real one, or less."]}, "run_times": {"this_property": ["HSE06 single point with band energies, 3 runs (36 atoms, 6 k-points): from 56 s (bands at 6 k-points) to 68 s (bands at 8 k-points) on 32 vCPUs, summing to 3.2 min.", "r²SCAN single point with independent-particle optics (36 atoms, 36 k-points, 408 bands, k·p interpolation between the k-points): 2.5 min on 16 vCPUs (AMD EPYC).", "r²SCAN single point with independent-particle optics (36 atoms, 36 k-points, 1 k-point for the optics, 49 empty bands): 67 s on 16 vCPUs (AMD EPYC).", "Together these used 2.7 vCPU-hours."]}}